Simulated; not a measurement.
{"formula": "CaYCuSeS2", "space_group": "Cmcm", "property": "electric field gradients and quadrupole couplings", "method": {"name": "r²SCAN", "program": "dft", "known_error": "In our tests on 74 crystals, 83 quadrupole couplings of various elements lay typically 10% from the measured ones, and within 25% four times in five, though small ones can be far off."}, "notes": ["The gradients are for atoms at rest. Vzz is the tensor's principal value of largest size. A coupling is the size of eQVzz/h, for the isotope's tabulated quadrupole moment Q (Stone, IAEA, INDC(NDS)-0833, 2021).", "The remaining notes are on the crystal's structure and ground state.", "r²SCAN puts Cu's and Ag's filled d levels too high, so such a compound's gap is typically 0.6 to 1.1 eV too narrow, and can close."], "values": {"sites": {"Ca": {"Vzz_1e21_V_per_m2": -1.6, "asymmetry": 0.57, "isotope": "43Ca", "quadrupole_coupling_size_MHz": 1.58, "highest_NQR_line_MHz": 0.327}, "Y": {"Vzz_1e21_V_per_m2": 3.63, "asymmetry": 0.3}, "Cu": {"Vzz_1e21_V_per_m2": 2.22, "asymmetry": 0.51, "Vzz_axis": "along a", "isotope": "63Cu", "quadrupole_coupling_size_MHz": 11.8, "highest_NQR_line_MHz": 6.16}, "Se": {"Vzz_1e21_V_per_m2": -7.0, "asymmetry": 0.24}, "S": {"Vzz_1e21_V_per_m2": 3.87, "asymmetry": 0.14, "isotope": "33S", "quadrupole_coupling_size_MHz": 6.5, "highest_NQR_line_MHz": 3.26}}}, "structure": {"cell": {"a": 3.881, "b": 12.866, "c": 10.539}, "sites": [["Ca", "4c", 0, 0.2316, 0.25], ["Y", "4a", 0, 0, 0], ["Cu", "4c", 0, 0.5242, 0.25], ["Se", "4c", 0, 0.9058, 0.25], ["S", "8f", 0, 0.3651, 0.5788]], "relaxed_in": "r²SCAN", "starting_structure": "a calculated one from the Open Quantum Materials Database"}, "ground_state": {"method": "r²SCAN", "program": "dft", "energy_above_hull_meV_per_atom": 11, "magnetic_order": "none"}, "notes_on_the_results": {"notes": ["By Löwdin's projections, Cu's d orbitals hold 9.78 electrons, and dxy + dx²−y² − (dxz + dyz)/2 − dz² is −0.02, with z along the axis of Vzz. These counts move charge from anions to cations, so they compare only between sites with like neighbours, and to about 0.03 electron. A positive imbalance makes Vzz more positive, but uneven p orbitals, which aren't counted, often outweigh it."]}, "run_times": {"this_property": ["r²SCAN single point with electric field gradients (12 atoms, 180 k-points): 21 s on 4 vCPUs (AMD EPYC).", "r²SCAN single point (12 atoms, 180 k-points): 28 s on 4 vCPUs (AMD EPYC).", "Together these used 3.3 vCPU-minutes."]}}